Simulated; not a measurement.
{"formula": "C6H11N3O3", "space_group": "P2_1", "property": "band gap", "method": {"name": "HSE06, without phonons or spin–orbit coupling, but for the values that name the coupling", "program": "dft", "known_error": "In our tests on crystals of molecules or rare-gas atoms, HSE06's gap was 2 to 4.6 eV narrower than our G₀W₀'s and 3.8 narrower than one measured band gap, though 0.3 above one edge of absorption."}, "notes": ["HSE06's band edges were sought on its k-mesh, at points where the ground state's bands lie at or near their edges, and where its own levels pointed to a narrower gap. So a place that symmetry doesn't fix is usually taken from those bands, and is only rough.", "Coordinates of k are in the reciprocal axes of the conventional cell."], "structure": {"cell": {"a": 4.702, "b": 10.536, "c": 8.358, "beta": 99.34}, "sites": [["C", "2a", 0.0184, 0, 0.3872], ["C", "2a", 0.1157, 0.009, 0.2222], ["C", "2a", 0.2446, 0.0986, 0.7468], ["C", "2a", 0.3353, 0.8485, 0.5485], ["C", "2a", 0.3758, 0.2079, 0.8465], ["C", "2a", 0.4477, 0.3238, 0.303], ["H", "2a", 0.0475, 0.5303, 1.0178], ["H", "2a", 0.0738, 0.5908, 0.5841], ["H", "2a", 0.15, 0.4282, 0.617], ["H", "2a", 0.3044, 0.5173, 0.8846], ["H", "2a", 0.2465, 0.3747, 0.3068], ["H", "2a", 0.21, 0.2803, 0.8463], ["H", "2a", 0.4117, 0.2221, 0.2921], ["H", "2a", 0.4386, 0.7486, 0.1975], ["H", "2a", 0.4367, 0.1757, 0.9715], ["H", "2a", 0.4674, 0.6212, 0.4161], ["H", "2a", 0.5296, 0.358, 0.1956], ["O", "2a", 0.0386, 0.0375, 0.78], ["O", "2a", 0.2258, 0.7634, 0.4566], ["O", "2a", 0.3748, 0.0088, 0.2114], ["N", "2a", 0.0961, 0.5202, 0.9034], ["N", "2a", 0.2542, 0.9708, 0.5159], ["N", "2a", 0.3696, 0.0679, 0.6169]], "relaxed_in": "r²SCAN+rVV10", "starting_structure": "a measured one from the Crystallography Open Database"}, "values": {"band_gap_eV": 6.21, "gap_type": "indirect", "valence_top_at": "zone-boundary point k = (0.5, 0, 0)", "conduction_bottom_at": "Γ", "least_direct_gap_eV": 6.46, "least_direct_gap_at": "near k = (0.49, 0, −0.22)", "band_gap_with_spin_orbit_eV": 6.21}, "ground_state": {"method": "r²SCAN+rVV10", "program": "dft", "energy_above_hull_meV_per_atom": 164, "band_gap_eV": 4.97, "magnetic_order": "none"}, "notes_on_the_results": {"notes": ["Spin–orbit coupling doesn't change the gap in r²SCAN on this structure, and so is taken not to change HSE06's.", "The remaining notes are on the crystal's structure and ground state.", "Its volume ends 6% smaller than in the measured structure from which it began. The calculation leaves out thermal and zero-point expansion."]}, "run_times": {"this_property": ["HSE06 single point with band energies (46 atoms, 20 k-points, bands at 7 k-points): 27 s on 16 vCPUs (AMD EPYC).", "r²SCAN single point, 2 runs (46 atoms): 11 s (36 k-points) and 14 s (108 k-points) on 16 vCPUs (AMD EPYC).", "r²SCAN single point with band energies, 3 runs (46 atoms, 36 k-points): from 8 s (bands at 11 k-points) to 19 s (bands at 87 k-points) on 16 vCPUs (AMD EPYC), summing to 39 s.", "r²SCAN+SOC single point with band energies (46 atoms, 36 k-points, with a search for the band edges over many further k-points): 95 s on 16 vCPUs (AMD EPYC).", "Together these used 50 vCPU-minutes.", "Of these, the runs added for a study of the band edges with spin–orbit coupling (methods run: r²SCAN, r²SCAN+SOC) used 42 vCPU-minutes.", "A calculation may also rest on runs that weren't added for it."]}}